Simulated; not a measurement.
{"formula": "C17H15NO4S", "space_group": "P-1", "property": "Bader charges", "method": {"name": "r²SCAN+rVV10, with Bader's analysis of the density", "program": "our DFT code", "known_error": "In our tests on over 100 crystals, our DFT code's and VASP's mean charges of an element differed by 0.01 e in the median, and by about 0.3 e at most, in perchlorates, where our DFT code's match a calculation with all the electrons."}, "notes": ["Sites are numbered by element in the order of the structure's list, and are given only where an element's atoms differ by 0.05 e or more.", "A Bader charge is not an oxidation state: in a salt it's usually smaller, and in an alloy it also counts how the atoms share the space.", "Our own script averages the atoms' charges, and gives any maximum of the density on a bond between two like atoms of a non-metal or metalloid to those atoms.", "The remaining notes are on the crystal's structure and ground state.", "In a crystal of molecules, the gap in r²SCAN+rVV10 was typically 35 to 45% narrower than by G₀W₀ in our tests."], "values": {"mean_charges_e": {"C": 0.11, "H": 0.07, "O": -1.29, "N": -1.48, "S": 3.78}, "charges_of_unlike_sites_e": {"C1": 1.0, "C2": -0.04, "C3": -0.01, "C4": -0.04, "C5": 0.02, "C6": 0.42, "C7": -0.04, "C8": -0.05, "C9": -0.03, "C10": -0.03, "C11": 0.05, "C12": -0.03, "C13": -0.05, "C14": 0.01, "C15": -0.03, "C16": 0.0, "C17": 0.7, "H1": 0.07, "H2": 0.08, "H3": 0.03, "H4": 0.03, "H5": 0.12, "H6": 0.11, "H7": 0.07, "H8": 0.03, "H9": 0.05, "H10": 0.07, "H11": 0.08, "H12": 0.07, "H13": 0.06, "H14": 0.08, "H15": 0.06, "O1": -1.23, "O2": -1.2, "O3": -1.38, "O4": -1.36}, "mean_basin_volumes_Å3": {"C": 9.8, "H": 6.0, "O": 17.8, "N": 15.5, "S": 4.3}}, "structure": {"cell": {"a": 5.734, "b": 8.008, "c": 15.81, "alpha": 101.75, "beta": 89.88, "gamma": 99.86}, "sites": [["C", "2i", 0.0313, 0.1521, 0.4354], ["C", "2i", 0.0371, 0.2811, 0.518], ["C", "2i", 0.0395, 0.3948, 0.8993], ["C", "2i", 0.0632, 0.5339, 0.6698], ["C", "2i", 0.0987, 0.1171, 0.9248], ["C", "2i", 0.1129, 0.9577, 0.1201], ["C", "2i", 0.1513, 0.5727, 0.3587], ["C", "2i", 0.1648, 0.6988, 0.4341], ["C", "2i", 0.1736, 0.2944, 0.9346], ["C", "2i", 0.1703, 0.6825, 0.146], ["C", "2i", 0.185, 0.0567, 0.6918], ["C", "2i", 0.2066, 0.942, 0.6041], ["C", "2i", 0.2521, 0.3886, 0.5475], ["C", "2i", 0.2521, 0.8615, 0.157], ["C", "2i", 0.2657, 0.5144, 0.6227], ["C", "2i", 0.4225, 0.1469, 0.7357], ["C", "2i", 0.4636, 0.9494, 0.209], ["H", "2i", 0.0727, 0.6336, 0.7282], ["H", "2i", 0.0994, 0.5331, 0.9075], ["H", "2i", 0.0809, 0.1552, 0.6843], ["H", "2i", 0.0854, 0.9784, 0.7331], ["H", "2i", 0.2024, 0.0364, 0.9503], ["H", "2i", 0.2728, 0.6031, 0.1728], ["H", "2i", 0.308, 0.5553, 0.322], ["H", "2i", 0.2919, 0.0191, 0.5588], ["H", "2i", 0.3326, 0.7818, 0.4558], ["H", "2i", 0.3216, 0.8478, 0.6079], ["H", "2i", 0.3388, 0.3537, 0.97], ["H", "2i", 0.4061, 0.3726, 0.509], ["H", "2i", 0.4044, 0.2724, 0.7756], ["H", "2i", 0.432, 0.5996, 0.6442], ["H", "2i", 0.4468, 0.823, 0.3122], ["O", "2i", 0.174, 0.1361, 0.1334], ["O", "2i", 0.2154, 0.1243, 0.4004], ["O", "2i", 0.4579, 0.3915, 0.192], ["O", "2i", 0.4374, 0.8129, 0.9344], ["N", "2i", 0.4438, 0.8893, 0.7887], ["S", "2i", 0.4542, 0.2169, 0.1477]], "relaxed_in": "r²SCAN+rVV10", "starting_structure": "a measured one from the Crystallography Open Database"}, "ground_state": {"method": "r²SCAN+rVV10", "program": "our DFT code", "energy_above_hull_meV_per_atom": 228, "magnetic_order": "none"}, "notes_on_the_results": {"notes": ["The remaining notes are on the crystal's structure and ground state.", "Its volume ends 8% smaller than in the measured structure from which it began. The calculation leaves out thermal and zero-point expansion."]}, "run_times": {"this_property": ["Our DFT code, r²SCAN+rVV10 single point with Bader charges (76 atoms, 64 k-points): 89 s on 16 vCPUs (Intel Xeon)."]}}